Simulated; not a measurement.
{"formula": "Y2CuO4", "space_group": "Cmce", "property": "surface energy and band edges", "of": {"face": "(1 0 0)", "termination": "half a plane of CuO2, with Y at 1.80 Å beneath it as cut"}, "method": {"name": "r²SCAN on a slab, with HSE06 for the band edges that are marked so", "program": "dft", "known_error": "Magnets with a gap are untested, and on ten faces of other crystals ionisation energies were on average 0.8 eV too low in r²SCAN and 0.4 eV off in HSE06, and up to 1.7 and 1.1 too low."}, "notes": ["The slab was started in the crystal's magnetic order, and no other was tried at the face.", "The moments are sizes, for each element's outermost atoms, however deep those lie. Each is within a sphere whose radius is about 0.4 of its atom's shortest bond, so a change in that bond at the face changes the value by that alone.", "The cut leaves half of one plane on each side, and a face that ends in a whole plane can have very different values.", "The cut breaks 26.9 Y–O (2.40 to 2.90 Å) and 13.5 Cu–O (1.95 Å) bonds per nm², for the two new faces together.", "The slab's atoms weren't shaken in DFT, so any distortion that orders the orbitals at the face may have been missed. In our tests with a U on six faces whose ions have a choice of orbitals, shaking lowered two surface energies, by 12 and 23%.", "The slab is bare and stoichiometric. A learned potential (PET-OMat) chose its cut and starting positions, from which r²SCAN relaxed it, with its middle held. A reconstruction may have been missed.", "The remaining notes are on the crystal's structure and ground state.", "r²SCAN can choose the wrong magnetic order, or give one to a crystal that really has none."], "caution": "The crystal's structure or ground state is in some doubt; see the notes after the results.", "structure": {"cell": {"a": 11.765, "b": 5.454, "c": 5.451}, "sites": [["Y", "8d", 0.3467, 0, 0], ["Cu", "4a", 0, 0, 0], ["O", "8e", 0.25, 0.2416, 0.25], ["O", "8f", 0, 0.2058, 0.7064]], "relaxed_in": "r²SCAN", "starting_structure": "a calculated one from the Materials Project", "slab": {"atoms": 42, "thickness_A": 17.6, "surface_cell": {"a": 5.45, "b": 5.45, "gamma": 90.0}}}, "values": {"surface_energy_J_per_m2": 1.41, "ionisation_energy_eV": 6.11, "electron_affinity_eV": 5.38, "ionisation_energy_hse06_eV": 6.85, "electron_affinity_hse06_eV": 4.02, "gap_at_face_eV": 0.72, "tensile_surface_stress_averaged_over_directions_N_per_m": 0.1, "outer_atoms_move_out_from_slab_middle_A": {"O": -0.37, "Cu": -0.07}, "moment_within_spheres_of_topmost_atoms_μB": {"Cu": 0.42}, "their_moment_within_spheres_in_the_crystal_μB": {"Cu": 0.5}}, "ground_state": {"method": "r²SCAN", "program": "dft", "energy_above_hull_meV_per_atom": 19, "magnetic_order": "antiferromagnetic"}, "notes_on_the_results": {"notes": ["The remaining notes are on the crystal's structure and ground state.", "An estimate puts this formula's other structure higher. It rests on a stored DFT result in the DFT code's r²SCAN+rVV10, shifted by a fit to the scale of the DFT code's r²SCAN. Only the shift depends on a structure that a learned potential relaxed.", "Without a U, the gap in r²SCAN of a compound with moments on an open d shell can be several times too narrow."]}, "run_times": {"this_property": ["The learned potential PET-OMat, first guess at the structure, which DFT may not use (14 atoms): 15 s on 4 vCPUs (AMD EPYC).", "The learned potential PET-OMat, screening and relaxations of candidate slabs, 3 runs (at most 96 atoms): from 48 s (1 face) to 4.5 min (14 faces) on 16 vCPUs (Intel Xeon), summing to 7.1 min.", "r²SCAN relaxation in a fixed cell, 8 runs (spin-polarised, cell with vacuum): from 42 s (28 atoms, 25 k-points, 5 steps) to 3.3 min (140 atoms, 6 k-points, 5 steps) on 16 vCPUs (AMD EPYC), summing to 13 min.", "r²SCAN single point, 16 runs (spin-polarised): from 12 s (14 atoms, 6×6×6 k-mesh) to 5.9 min (140 atoms, 12 k-points, cell with vacuum) on 16 vCPUs (AMD EPYC), summing to 22 min.", "r²SCAN single point (28 atoms, 9 k-points, spin-polarised, cell with vacuum): 28 s on 4 vCPUs (AMD EPYC).", "r²SCAN single point with band energies, 5 runs (spin-polarised): from 13 s (14 atoms, 162 k-points, bands at 1 k-point) to 6.9 min (140 atoms, 12 k-points, bands at 17 k-points, cell with vacuum) on 16 vCPUs (AMD EPYC), summing to 16 min.", "r²SCAN single point with band energies (14 atoms, 36 k-points, bands at 1 k-point, spin-polarised): 10 s on 4 vCPUs (AMD EPYC).", "HSE06 single point with band energies (14 atoms, 36 k-points, bands at 4 k-points, spin-polarised): 62 s on 16 vCPUs (AMD EPYC).", "HSE06 single point, unfinished (56 atoms, 6 k-points, spin-polarised, cell with vacuum): 5.0 h on 16 vCPUs (AMD EPYC).", "HSE06 single point, unfinished (84 atoms, 6 k-points, spin-polarised, cell with vacuum): 5.0 h on 32 vCPUs (AMD EPYC).", "HSE06 single point, 2 runs (9 k-points, spin-polarised, cell with vacuum): 25 min (28 atoms) and 59 min (42 atoms) on 16 vCPUs (AMD EPYC).", "Together these used 279 vCPU-hours.", "These runs were for 4 cuts of its faces together."]}}